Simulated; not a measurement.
{"formula": "ScGaO3", "space_group": "R-3", "property": "phonon spectrum", "method": {"name": "harmonic phonons by finite displacements in r²SCAN", "program": "The DFT code for the forces and phonopy 4.13 for the interpolation, with our own scripts for the force constants and sums", "known_error": "In our tests of r²SCAN on insulators without moments, the highest optical frequency at Γ, without any longitudinal shift, was typically 1.3% from the measured one (91 crystals) and the entropy at 298 K 1.2% (62), with nine in ten within about 6 and 4%, but one soft polar mode was 30% too low."}, "notes": ["The force constants are from frozen waves at 4 distinct wavevectors, on a superlattice that is at least 10 Å across.", "The LO–TO splitting is from Born charges and ε∞ found by perturbation theory with r²SCAN.", "The optical frequencies at Γ are without the shift of the longitudinal modes.", "The sums over the modes are given whether or not the crystal survives to each temperature, and leave out anharmonicity and thermal expansion.", "An instability between the calculated wavevectors could be missed, as could a weak one to a uniform strain.", "The Debye temperature is that of a Debye spectrum with the same mean frequency, and can lie far from the usual one, which rests on the sound waves.", "The dispersion's lines are in the reciprocal axes of the conventional cell, and run from Γ up to the wave that doubles the primitive cell. A point with * is interpolated, which is least sure for the lowest branches, and can make a real mode imaginary. At ζ = 0 the longitudinal modes have their shift for that direction.", "Wavevectors q are in the reciprocal axes of the conventional cell.", "The remaining notes are on the crystal's structure and ground state.", "The gap in r²SCAN is typically 20 to 30% too narrow, by our tests."], "caution": "The crystal's structure or ground state is in some doubt; see the notes after the results.", "structure": {"cell": {"a": 5.157, "c": 13.856}, "sites": [["Sc", "6c", 0, 0, 0.141], ["Ga", "6c", 0, 0, 0.3519], ["O", "18f", 0.0158, 0.3099, 0.2529]], "relaxed_in": "r²SCAN", "starting_structure": "a calculated one from the Alexandria database"}, "values": {"has_imaginary_modes": false, "highest_frequency_cm-1": 718, "optical_frequencies_at_gamma_cm-1": [174, 239, 239, 241, 241, 251, 271, 297, 297, 314, 314, 329, 329, 358, 413, 424, 424, 426, 426, 497, 517, 520, 520, 598, 615, 615, 678], "highest_longitudinal_frequency_at_gamma_cm-1": 718, "frequencies_at_zone_boundary_cm-1": {"q = (0, 1/2, 1)": [124, 154, 163, 163, 182, 197, 210, 220, 252, 276, 285, 290, 319, 338, 361, 362, 378, 396, 423, 433, 444, 468, 506, 509, 523, 566, 615, 653, 657, 691], "q = (1/2, 0, 1/2)": [126, 127, 144, 154, 172, 179, 254, 257, 271, 279, 285, 307, 313, 316, 341, 370, 379, 382, 413, 426, 454, 455, 490, 505, 529, 545, 644, 655, 664, 702], "q = (0, 0, 3/2)": [138, 138, 144, 144, 162, 174, 246, 279, 279, 291, 291, 297, 332, 332, 361, 361, 398, 398, 398, 414, 431, 431, 521, 521, 561, 574, 609, 609, 669, 710]}, "dispersion_cm-1": {"(ζ, 0, 0)": {"ζ = 0": [0, 0, 0, 174, 239, 239, 241, 241, 251, 271, 297, 297, 314, 329, 329, 358, 363, 413, 424, 424, 426, 497, 514, 517, 520, 598, 615, 615, 678, 718], "ζ = 3/4*": [104, 131, 157, 165, 180, 199, 227, 242, 268, 282, 295, 305, 318, 333, 355, 360, 379, 384, 412, 439, 448, 473, 490, 518, 532, 559, 615, 630, 679, 701], "ζ = 3/2": [124, 154, 163, 163, 182, 197, 210, 220, 252, 276, 285, 290, 319, 338, 361, 362, 378, 396, 423, 433, 444, 468, 506, 509, 523, 566, 615, 653, 657, 691]}, "(ζ, ζ, 0)": {"ζ = 0": [0, 0, 0, 174, 239, 239, 241, 241, 251, 271, 297, 297, 314, 329, 329, 358, 363, 413, 424, 424, 426, 497, 514, 517, 520, 598, 615, 615, 678, 718], "ζ = 1/3*": [124, 142, 150, 157, 173, 187, 211, 241, 266, 277, 292, 301, 328, 336, 347, 362, 378, 409, 412, 427, 431, 465, 490, 504, 525, 551, 636, 654, 677, 684], "ζ = 1/2": [124, 154, 163, 163, 182, 197, 210, 220, 252, 276, 285, 290, 319, 338, 361, 362, 378, 396, 423, 433, 444, 468, 506, 509, 523, 566, 615, 653, 657, 691]}, "(0, 0, ζ)": {"ζ = 0": [0, 0, 0, 174, 239, 239, 241, 241, 251, 297, 297, 314, 314, 329, 329, 358, 413, 419, 424, 424, 426, 426, 517, 520, 520, 596, 615, 615, 678, 701], "ζ = 3/4*": [79, 79, 135, 172, 193, 193, 229, 265, 265, 298, 298, 323, 323, 331, 344, 344, 405, 409, 409, 419, 434, 434, 520, 520, 538, 585, 612, 612, 674, 706], "ζ = 3/2": [138, 138, 144, 144, 162, 174, 246, 279, 279, 291, 291, 297, 332, 332, 361, 361, 398, 398, 398, 414, 431, 431, 521, 521, 561, 574, 609, 609, 669, 710]}}, "density_of_states": {"bin_width_cm-1": 40, "percent_of_modes": [0, 1, 2, 8, 8, 6, 7, 10, 8, 8, 9, 5, 7, 5, 2, 4, 6, 3]}, "mean_frequency_cm-1": 372, "mean_frequency_by_element_cm-1": {"Sc": 293, "Ga": 225, "O": 446}, "debye_temperature_of_the_mean_frequency_K": 713, "widest_gap_cm-1": 0, "zero_point_energy_meV_per_atom": 69.1, "vibrational_free_energy_meV_per_atom": {"50 K": 69, "100 K": 68, "200 K": 62, "298 K": 48, "600 K": -30, "1000 K": -188}, "vibrational_entropy_J_per_K_mol_atoms": {"50 K": 0.5, "100 K": 2.9, "200 K": 10.0, "298 K": 16.7, "600 K": 31.7, "1000 K": 43.8}, "isochoric_heat_capacity_J_per_K_mol_atoms": {"50 K": 1.5, "100 K": 6.2, "200 K": 14.5, "298 K": 18.9, "600 K": 23.1, "1000 K": 24.3}, "isochoric_specific_heat_at_298_K_J_per_g_K": 0.58, "mean_on_site_force_constant_N_per_m": {"Sc": 273, "Ga": 254, "O": 208}, "rms_displacement_along_one_axis_at_298_K_Å": {"Sc": 0.064, "Ga": 0.062, "O": 0.07}, "rms_displacement_along_one_axis_at_0_K_Å": {"Sc": 0.04, "Ga": 0.036, "O": 0.053}, "rms_displacement_by_axis_at_298_K_Å": {"Sc": {"c": 0.066, "perpendicular to c": 0.063}, "Ga": {"c": 0.065, "perpendicular to c": 0.06}, "O": {"c": 0.074, "perpendicular to c": 0.068}}}, "ground_state": {"method": "r²SCAN", "program": "dft", "energy_above_hull_meV_per_atom": 56, "magnetic_order": "none"}, "notes_on_the_results": {"notes": ["The zone's boundary is listed only where a wave doubles the cell. The softest mode there has 62% of its kinetic energy on Ga, 21% on Sc and 17% on O. Ga moves furthest.", "The spectrum has no gap wider than 6 cm⁻¹.", "The remaining notes are on the crystal's structure and ground state.", "The crystal lies 56 meV per atom above another structure of this formula, one from the Materials Project in space group P6_3cm."]}, "run_times": {"this_property": ["r²SCAN single point, 48 runs: from 8 s (10 atoms, 128 k-points) to 36 s (20 atoms, 64 k-points) on 4 vCPUs (AMD EPYC), summing to 21 min.", "r²SCAN DFPT permittivity and Born charges with their ground state (10 atoms, 98 k-points, further k-points of its own for the field's response): 7 s on 16 vCPUs (AMD EPYC).", "phonopy, phonon spectrum and thermal properties from given force constants (10 atoms): 5 s on 4 vCPUs (Intel Xeon).", "phonopy, phonon density of states from given force constants (10 atoms): 3 s on 4 vCPUs (Intel Xeon).", "phonopy, phonon dispersion from given force constants (10 atoms): 2 s on 4 vCPUs (Intel Xeon).", "Together these used 86 vCPU-minutes."]}}